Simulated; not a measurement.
{"material": "Ti₅Sn₃ on GaSb(001)", "family": "metallic compounds on III–V and II–VI semiconductors", "design": {"semiconductor": "GaSb", "face": "(001)", "contact": "Ti5Sn3"}, "name": "Ti₅Sn₃ on GaSb(001)", "semiconductor": "GaSb", "semiconductor_face": "(001)", "contact": "Ti5Sn3", "contact_structure": "relaxed from COD 1541129", "contact_space_group": "P6_3/mcm", "spin": "none, so any magnetic order is left out", "terminating_element": null, "segregated_element": null, "method": "Periodic cells of alternating semiconductor and contact, each with two interfaces and its own orientation of the contact, which takes the strain. The learned potential PET-MAD chose each cell's endings and arrangement. Our DFT code then relaxed all but the semiconductor's middle in r²SCAN (PAW, 480 eV). A barrier joins r²SCAN's Fermi level to the bulk's HSE06 band edges through the electrostatic potential in that middle, with spin–orbit coupling in the valence edge. It and the interface energy are means of the cell's two interfaces. The interface energy is against the bulk semiconductor and the strained contact, whose strain energy is the learned potential's, at the chemical potentials given, which are in the middle of any range that is left free, and against the pure element for any added atoms. That with no reservoir has each cell at the potentials that favour it least, of those that the two crystals allow. A relaxation has settled once its forces are under 0.12 eV/Å and the next step promises under 0.03 eV, or once they are under 0.35 eV/Å and two steps have gained under 0.03 eV.", "check_against_measurements": {"summary": "This method failed its comparison with measurements on such contacts. Against 47 published barriers of cleanly laid contacts on III–V crystals, nearly all pure metals and two on an antimony-covered face, it was 0.30 eV off (root mean square), and 0.19 eV too low on average. The difference between two contacts on one crystal was 0.22 eV off, which is worse than the 0.17 eV of predicting none, though the difference between two semiconductors under one metal did beat that. These compounds, the ordered alloys and interface energies are unchecked. So these values are this method's, and aren't known to be a real contact's.", "properties": {}}, "notes": ["with one cell, the barrier is that of the arrangement found, and another search could give a different one", "every interface is clean and at 0 K; the search lets the outer 3 to 4 Å of each crystal mix, which for a reactive metal can take up most or all of the contact, as that may be only 11 Å thick", "the search is short and can miss the lowest arrangement, and the barriers have no image lowering or band bending", "the k-mesh is shifted to leave out the zone's centre, so states at a band's very edge aren't sampled; a negative barrier means that the Fermi level lies in the band, and its size is rough", "VASP supplied the band edges' small steps from the k-mesh to the true extrema, and the spin–orbit shift"], "caution": "Some of these results are doubtful; see the notes after them.", "electron_barrier_eV": 0.54, "hole_barrier_eV": 0.0, "hse06_band_gap_eV": 0.54, "interface_energy_J_per_m2": 0.3, "interface_energy_with_no_reservoir_J_per_m2": 0.62, "values_are": "means over the cells", "cells_without_a_result": 0, "barrier_standard_error_eV": 0.14, "barrier_standard_error_is": "from the 0.14 eV by which such a contact's cells usually scatter", "chemical_potentials_against_the_elements_eV": {"Ga": -0.23, "Sb": -0.23, "Ti": -0.36, "Sn": -0.59}, "cells": [{"contact_face": "(11-21)", "contact_strains_percent": [1.5, -1.5], "area_angstrom2": 94.0, "formula": "Ga41Sb45Sn20Ti41", "electron_barrier_eV": 0.54, "hole_barrier_eV": 0.0, "interface_energy_J_per_m2": 0.3, "k_mesh": [4, 4, 1], "largest_force_eV_per_angstrom": 0.096, "relaxation_settled": true, "thickest_mixed_layer_angstrom": 1.4, "contact_atoms": 61, "contact_atoms_over_3.6_angstrom_from_the_semiconductors": 31, "structure_from_the_learned_potential": {"lattice_angstrom": [[4.336, 8.672, 0.0], [-8.672, 4.336, 0.0], [1.705, 1.538, 38.014]], "species": ["Sn", "Sn", "Sn", "Ti", "Ti", "Ti", "Ti", "Ti", "Ti", "Ti", "Ga", "Ti", "Sn", "Sn", "Sb", "Sb", "Ti", "Ti", "Sb", "Sb", "Sb", "Ga", "Ga", "Ga", "Ga", "Ga", "Sb", "Sb", "Sb", "Sb", "Sb", "Ga", "Ga", "Ga", "Ga", "Ga", "Sb", "Sb", "Sb", "Sb", "Sb", "Ga", "Ga", "Ga", "Ga", "Ga", "Sb", "Sb", "Sb", "Sb", "Sb", "Ga", "Ga", "Ga", "Ga", "Ga", "Sb", "Sb", "Sb", "Sb", "Sb", "Ga", "Ga", "Ga", "Ga", "Ga", "Sb", "Sb", "Sb", "Sb", "Sb", "Ga", "Ga", "Ga", "Ga", "Ga", "Sb", "Sb", "Sb", "Sb", "Sb", "Ga", "Ga", "Ga", "Ga", "Ga", "Sb", "Sb", "Sb", "Sb", "Sb", "Ga", "Ga", "Ga", "Ga", "Sb", "Ti", "Sb", "Ga", "Sb", "Sb", "Ti", "Sb", "Ti", "Ti", "Ti", "Ti", "Ti", "Ti", "Ti", "Sn", "Sn", "Sn", "Ti", "Ti", "Sn", "Sn", "Sn", "Ti", "Ti", "Ti", "Ti", "Ti", "Ti", "Ti", "Ti", "Sn", "Sn", "Sn", "Ti", "Ti", "Sn", "Sn", "Sn", "Ti", "Ti", "Ti", "Ti", "Ti", "Ti", "Ti", "Ti", "Sn", "Sn", "Sn", "Ti", "Ti"], "cartesian_positions_angstrom": [[-6.935, 4.541, -17.027], [-4.132, 9.434, -16.68], [-3.448, 2.397, -16.642], [-1.703, 10.505, -16.218], [-2.502, 7.285, -15.663], [0.993, 8.407, -15.54], [-1.393, 3.954, -15.582], [1.986, 4.946, -15.522], [-4.558, 4.721, -15.413], [-4.567, 11.976, -15.365], [-0.227, 6.204, -15.239], [-7.423, 6.157, -14.695], [-4.953, 7.329, -14.115], [-1.422, 1.317, -14.064], [-1.116, 8.872, -13.892], [-6.583, 3.553, -13.833], [-3.741, 9.846, -13.887], [-3.93, 2.549, -13.768], [2.355, 6.781, -13.454], [-2.721, 5.318, -13.414], [0.297, 4.043, -13.326], [-6.646, 6.506, -11.914], [-2.717, 2.13, -11.46], [-1.211, 10.95, -11.46], [-1.364, 6.353, -11.203], [1.163, 6.52, -11.123], [-2.156, 8.72, -10.119], [-6.523, 8.603, -10.07], [-6.436, 4.429, -10.074], [2.081, 8.702, -9.902], [-2.104, 4.209, -9.826], [-4.335, 8.716, -8.541], [-8.63, 4.315, -8.512], [-4.348, 4.421, -8.418], [-0.086, 8.711, -8.392], [0.094, 4.22, -8.38], [-0.023, 10.89, -6.888], [-4.326, 6.581, -6.908], [-4.331, 10.841, -6.934], [0.016, 2.087, -6.867], [-0.005, 6.476, -6.913], [2.168, 6.504, -5.366], [-2.168, 2.168, -5.366], [-2.168, 6.504, -5.366], [-2.168, 10.84, -5.366], [-6.504, 6.504, -5.366], [2.168, 8.672, -3.833], [-2.168, 4.336, -3.833], [-2.168, 8.672, -3.833], [-6.504, 4.336, -3.833], [-6.504, 8.672, -3.833], [-4.336, 8.672, -2.3], [0.0, 0.0, -2.3], [0.0, 4.336, -2.3], [0.0, 8.672, -2.3], [-4.336, 4.336, -2.3], [-4.336, 10.84, -0.766], [0.0, 2.168, -0.766], [0.0, 6.504, -0.766], [0.0, 10.84, -0.766], [-4.336, 6.504, -0.766], [-2.168, 6.504, 0.766], [-2.168, 10.84, 0.766], [-6.504, 6.504, 0.766], [2.168, 6.504, 0.766], [-2.168, 2.168, 0.766], [-2.168, 8.672, 2.3], [-6.504, 4.336, 2.3], [-6.504, 8.672, 2.3], [2.168, 8.672, 2.3], [-2.168, 4.336, 2.3], [0.0, 4.336, 3.833], [0.0, 8.672, 3.833], [-4.336, 4.336, 3.833], [-4.336, 8.672, 3.833], [0.0, 0.0, 3.833], [0.0, 6.504, 5.366], [0.0, 10.84, 5.366], [-4.336, 6.504, 5.366], [-4.336, 10.84, 5.366], [0.0, 2.168, 5.366], [-6.498, 6.514, 6.94], [2.193, 6.549, 7.018], [-2.138, 2.064, 6.885], [-2.169, 6.617, 6.873], [-2.216, 10.865, 6.871], [-2.145, 4.323, 8.209], [-6.672, 4.329, 8.403], [-2.311, 8.744, 8.476], [-6.18, 8.648, 8.586], [2.179, 8.723, 8.63], [-4.342, 3.634, 9.589], [0.044, 4.524, 9.835], [-0.075, 9.427, 10.088], [-0.016, 0.165, 10.372], [-1.266, 6.763, 10.688], [-3.834, 8.051, 10.907], [-5.31, 5.71, 11.332], [-6.413, 8.551, 11.411], [-2.704, 10.511, 11.591], [-1.793, 3.257, 11.625], [-4.436, 2.76, 12.096], [1.613, 7.176, 12.241], [-7.262, 4.345, 12.726], [-2.833, 5.72, 12.702], [0.138, 4.972, 12.734], [-0.702, 8.483, 12.754], [-1.549, 0.781, 12.808], [-5.015, 10.156, 13.182], [-5.68, 7.299, 13.812], [-3.177, 8.209, 13.984], [0.396, 2.319, 13.997], [-4.82, 4.487, 14.362], [-2.126, 10.844, 14.4], [-2.077, 3.672, 14.417], [0.626, 10.068, 14.541], [-1.026, 6.245, 14.877], [-4.492, 12.278, 14.932], [1.499, 7.318, 15.202], [0.854, 4.149, 15.99], [-4.615, 9.436, 16.023], [-1.369, 1.577, 16.069], [-1.369, 8.809, 16.07], [-3.655, 6.233, 16.183], [-6.738, 5.258, 16.172], [-4.252, 3.029, 16.895], [-2.56, 11.126, 17.189], [-1.784, 4.14, 17.194], [0.994, 8.969, 17.588], [-0.679, 6.691, 17.64], [3.71, 8.185, 17.7], [2.036, 5.903, 17.75], [0.445, 2.079, 18.185], [-3.091, 8.078, 18.188], [-5.739, 7.497, 18.418], [-6.337, 4.305, 19.168], [-3.29, 5.272, 19.206], [-4.282, 10.409, 19.294], [0.03, 4.64, 19.302], [-2.204, 2.084, 19.366], [-0.993, 9.746, 19.322], [1.495, 7.532, 20.109], [-1.203, 6.947, 20.391], [4.019, 8.651, 20.451], [-6.269, 9.111, 20.774], [0.704, 2.56, 21.019], [-3.557, 8.385, 21.025]]}, "structure_relaxed_in_r2scan": {"lattice_angstrom": [[4.336, 8.672, 0.0], [-8.672, 4.336, 0.0], [1.701, 1.56, 37.979]], "species": ["Sn", "Sn", "Sn", "Ti", "Ti", "Ti", "Ti", "Ti", "Ti", "Ti", "Ga", "Ti", "Sn", "Sn", "Sb", "Sb", "Ti", "Ti", "Sb", "Sb", "Sb", "Ga", "Ga", "Ga", "Ga", "Ga", "Sb", "Sb", "Sb", "Sb", "Sb", "Ga", "Ga", "Ga", "Ga", "Ga", "Sb", "Sb", "Sb", "Sb", "Sb", "Ga", "Ga", "Ga", "Ga", "Ga", "Sb", "Sb", "Sb", "Sb", "Sb", "Ga", "Ga", "Ga", "Ga", "Ga", "Sb", "Sb", "Sb", "Sb", "Sb", "Ga", "Ga", "Ga", "Ga", "Ga", "Sb", "Sb", "Sb", "Sb", "Sb", "Ga", "Ga", "Ga", "Ga", "Ga", "Sb", "Sb", "Sb", "Sb", "Sb", "Ga", "Ga", "Ga", "Ga", "Ga", "Sb", "Sb", "Sb", "Sb", "Sb", "Ga", "Ga", "Ga", "Ga", "Sb", "Ti", "Sb", "Ga", "Sb", "Sb", "Ti", "Sb", "Ti", "Ti", "Ti", "Ti", "Ti", "Ti", "Ti", "Sn", "Sn", "Sn", "Ti", "Ti", "Sn", "Sn", "Sn", "Ti", "Ti", "Ti", "Ti", "Ti", "Ti", "Ti", "Ti", "Sn", "Sn", "Sn", "Ti", "Ti", "Sn", "Sn", "Sn", "Ti", "Ti", "Ti", "Ti", "Ti", "Ti", "Ti", "Ti", "Sn", "Sn", "Sn", "Ti", "Ti"], "cartesian_positions_angstrom": [[-6.932, 4.519, -16.999], [-4.134, 9.438, -16.658], [-3.452, 2.401, -16.631], [-1.696, 10.488, -16.17], [-2.499, 7.324, -15.664], [0.983, 8.44, -15.535], [-1.371, 3.933, -15.584], [1.974, 4.909, -15.469], [-4.562, 4.738, -15.369], [-4.573, 11.998, -15.334], [-0.223, 6.212, -15.19], [-7.406, 6.158, -14.676], [-4.943, 7.336, -14.11], [-1.401, 1.331, -14.039], [-1.113, 8.86, -13.853], [-6.571, 3.557, -13.813], [-3.708, 9.83, -13.888], [-3.953, 2.53, -13.792], [2.38, 6.769, -13.44], [-2.639, 5.279, -13.435], [0.299, 4.06, -13.29], [-6.685, 6.445, -11.918], [-2.744, 2.157, -11.445], [-1.213, 10.948, -11.438], [-1.371, 6.376, -11.211], [1.157, 6.52, -11.108], [-2.18, 8.73, -10.137], [-6.531, 8.574, -10.093], [-6.437, 4.41, -10.05], [2.074, 8.712, -9.905], [-2.113, 4.225, -9.827], [-4.352, 8.718, -8.546], [-8.649, 4.311, -8.503], [-4.341, 4.43, -8.4], [-0.096, 8.718, -8.39], [0.088, 4.208, -8.381], [-0.027, 10.895, -6.885], [-4.327, 6.591, -6.904], [-4.337, 10.836, -6.936], [0.017, 2.082, -6.868], [-0.002, 6.473, -6.922], [2.168, 6.504, -5.366], [-2.168, 2.168, -5.366], [-2.168, 6.504, -5.366], [-2.168, 10.84, -5.366], [-6.504, 6.504, -5.366], [2.168, 8.672, -3.833], [-2.168, 4.336, -3.833], [-2.168, 8.672, -3.833], [-6.504, 4.336, -3.833], [-6.504, 8.672, -3.833], [-4.336, 8.672, -2.3], [0.0, 0.0, -2.3], [0.0, 4.336, -2.3], [0.0, 8.672, -2.3], [-4.336, 4.336, -2.3], [-4.336, 10.84, -0.766], [0.0, 2.168, -0.766], [0.0, 6.504, -0.766], [0.0, 10.84, -0.766], [-4.336, 6.504, -0.766], [-2.168, 6.504, 0.766], [-2.168, 10.84, 0.766], [-6.504, 6.504, 0.766], [2.168, 6.504, 0.766], [-2.168, 2.168, 0.766], [-2.168, 8.672, 2.3], [-6.504, 4.336, 2.3], [-6.504, 8.672, 2.3], [2.168, 8.672, 2.3], [-2.168, 4.336, 2.3], [0.0, 4.336, 3.833], [0.0, 8.672, 3.833], [-4.336, 4.336, 3.833], [-4.336, 8.672, 3.833], [0.0, 0.0, 3.833], [0.0, 6.504, 5.366], [0.0, 10.84, 5.366], [-4.336, 6.504, 5.366], [-4.336, 10.84, 5.366], [0.0, 2.168, 5.366], [-6.498, 6.51, 6.928], [2.196, 6.55, 7.015], [-2.138, 2.059, 6.876], [-2.163, 6.633, 6.868], [-2.222, 10.845, 6.845], [-2.135, 4.334, 8.213], [-6.654, 4.314, 8.38], [-2.286, 8.758, 8.475], [-6.145, 8.638, 8.595], [2.182, 8.72, 8.64], [-4.334, 3.649, 9.574], [0.056, 4.491, 9.857], [-0.071, 9.408, 10.083], [0.02, 0.139, 10.347], [-1.266, 6.759, 10.725], [-3.82, 8.036, 10.942], [-5.307, 5.708, 11.359], [-6.392, 8.582, 11.428], [-2.758, 10.509, 11.594], [-1.835, 3.258, 11.638], [-4.493, 2.774, 12.085], [1.59, 7.165, 12.252], [-7.28, 4.342, 12.722], [-2.838, 5.716, 12.723], [0.106, 4.957, 12.714], [-0.733, 8.515, 12.734], [-1.534, 0.765, 12.809], [-5.044, 10.147, 13.258], [-5.683, 7.278, 13.798], [-3.185, 8.212, 13.994], [0.389, 2.334, 13.986], [-4.82, 4.482, 14.362], [-2.126, 10.835, 14.369], [-2.08, 3.678, 14.436], [0.632, 10.071, 14.529], [-0.997, 6.24, 14.878], [-4.491, 12.284, 14.936], [1.508, 7.315, 15.217], [0.904, 4.13, 15.987], [-4.655, 9.447, 16.005], [-1.361, 1.578, 16.067], [-1.352, 8.812, 16.049], [-3.648, 6.221, 16.159], [-6.734, 5.287, 16.163], [-4.247, 3.033, 16.897], [-2.561, 11.137, 17.175], [-1.774, 4.14, 17.206], [0.995, 8.973, 17.607], [-0.682, 6.695, 17.641], [3.709, 8.192, 17.704], [2.035, 5.909, 17.756], [0.445, 2.082, 18.184], [-3.095, 8.091, 18.152], [-5.738, 7.497, 18.416], [-6.335, 4.312, 19.159], [-3.305, 5.289, 19.182], [-4.275, 10.426, 19.288], [0.043, 4.654, 19.305], [-2.228, 2.108, 19.369], [-1.013, 9.776, 19.316], [1.496, 7.502, 20.145], [-1.196, 6.958, 20.389], [4.007, 8.654, 20.457], [-6.251, 9.105, 20.778], [0.701, 2.56, 21.01], [-3.546, 8.377, 20.998]]}}], "notes_on_the_results": {"notes": ["in cell 1 the two interfaces together are rich in the semiconductor's anions, as the search could choose among a face's endings and add atoms; a real contact with fewer to draw on could have another barrier", "the search could add or remove atoms at the chemical potentials given, as if from a reservoir, and the interface energy includes what that gained; had the two crystals been their only source, with pure elements left over, the same cells would give 0.62 J/m², or less if those elements reacted in turn", "the calculated gap is 0.2 to 0.4 eV narrower than the measured one"]}, "run_times": ["structure search with the learned potential PET-MAD (147 atoms): 594 s on 16 vCPUs (Intel Xeon).", "r²SCAN relaxation in our DFT code (147 atoms): 174 s on 16 vCPUs (Intel Xeon).", "r²SCAN single point in our DFT code (147 atoms): 1,182 s on 60 vCPUs (Intel Xeon)."]}